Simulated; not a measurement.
{"formula": "SmRe2", "space_group": "P6_3/mmc", "property": "plasma frequency and Fermi velocity", "method": {"name": "r²SCAN", "program": "Our DFT code and BoltzTraP2 26.3.1", "known_error": "In our tests on 28 metals, its plasma frequencies missed the measured ones by 13% in the median and were mostly too high, most of all in the magnets Fe and FeSn, at 1.7 and 2.6 times the measured."}, "notes": ["BoltzTraP2 interpolated the bands from 9504 irreducible k-points. The sums over the Fermi surface are at 300 K, without spin–orbit coupling. The plasma frequency is Drude's, unscreened. All electrons are taken to have one mean free path λ, which isn't calculated. Correlations that make electrons heavier are left out.", "The remaining notes are on the crystal's structure and ground state.", "Sm is calculated as trivalent, with its 4f electrons held in the core, so their moment and levels are left out. Its PAW file is pslibrary's, regenerated with an added f projector that was set by agreement with VASP.", "The ground state's values with spin–orbit coupling are our DFT code's without it, plus the changes that VASP finds in r²SCAN, since our DFT code can't add it with our PAW files that hold 4f electrons in the core."], "caution": "Some of these results are doubtful; see the notes after them.", "structure": {"cell": {"a": 5.454, "c": 8.874}, "sites": [["Sm", "4f", "1/3", "2/3", 0.0619], ["Re", "2a", 0, 0, 0], ["Re", "6h", 0.8299, 0.6598, 0.25]], "relaxed_in": "r²SCAN", "starting_structure": "a calculated one from the Materials Project"}, "values": {"plasma_frequency_eV": 3.69, "rms_fermi_velocity_1e5_m_per_s": 3.54, "resistivity_times_mean_free_path_1e-16_ohm_m2": 15.0, "lowest_plasma_frequency_eV": 3.64, "highest_plasma_frequency_eV": 3.8, "resistivity_times_mean_free_path_along_best_axis_1e-16_ohm_m2": 13.7, "resistivity_times_mean_free_path_along_worst_axis_1e-16_ohm_m2": 15.7}, "ground_state": {"method": "r²SCAN", "program": "our DFT code", "energy_above_hull_meV_per_atom": 0, "magnetic_order_without_4f_moments": "none"}, "notes_on_the_results": {"notes": ["The plasma frequency is 3.64 eV in the ab plane and 3.80 along c, with a root mean square of 3.69. On their own k-mesh, these sums have 0.79 states per eV and atom at the Fermi level.", "The resistivity times λ is 15.7 × 10⁻¹⁶ Ω m² in the ab plane and 13.7 along c, with a harmonic mean of 15.0.", "These figures aren't quite converged: between the two densest k-meshes that were used, the lowest, the middle and the highest plasma frequency differ by 0.01, 0.01 and 0.20 eV, and their root mean square by 2%."]}, "run_times": {"this_property": ["Our DFT code, r²SCAN single point with band energies (12 atoms, 245 k-points, bands at 48 k-points): 19 s on 4 vCPUs (AMD EPYC).", "Our DFT code, r²SCAN single point with band energies, 24 runs (12 atoms, 245 k-points): from 9 s (bands at 198 k-points) to 46 s (bands at 1,056 k-points) on 16 vCPUs (AMD EPYC), summing to 12 min.", "BoltzTraP2, band interpolation and Boltzmann transport, 5 runs (12 atoms, 14 bands): from 7 s (48 irreducible k-points) to 30 s (1,254 irreducible k-points) on 4 vCPUs (Intel Xeon), summing to 68 s.", "BoltzTraP2, band interpolation and Boltzmann transport, 2 runs (12 atoms, 14 bands): 83 s (3,600 irreducible k-points) and 8.8 min (9,504 irreducible k-points) on 32 vCPUs (Intel Xeon).", "Together these used 8.7 vCPU-hours."]}}